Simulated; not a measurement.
{"film": "amorphous InGaZnO₄ of low density (5.53 g/cm³)", "defect": "an oxygen vacancy", "method": "Plane-wave PAW DFT in VASP 6.6.1, with the potentials In_d, Ga_d_GW, Zn, O and H, at 450 eV, in a periodic amorphous cell of about 72 metal atoms, made self-consistent at the one k-point (¼, ¼, ¼). Each run begins with a rough one in PBEsol, which in a charged cell gives a BRMIX warning, as it starts from neutral atoms. Every run is a single point at a structure that r²SCAN relaxed in our DFT code, in a cell that a learned potential had quenched. A defect's structure is a minimum from a search about one site. It needn't be the lowest there, nor its charge the stable one. The cell has one defect for about 100 O, and a uniform background cancels any charge. Its O are matched to the perfect film's by the least movement, which also names any vacant site, and a distance from the defect is from the nearest of that site and its H. The O K edge is the absorption of X-rays by one O's 1s electron, in the dipole approximation, as the mean of three polarisations. The cell is made self-consistent, without spin, with a whole 1s electron or half of one taken from that O and from the cell, in the meta-GGA r²SCAN or LAK. With that density held, the empty levels are found at four special k-points. A line's energy is its level, plus the cost in total energy of the whole hole in the same functional, plus one constant for each method, which puts crystalline ZnO's highest peak at 537.6 eV, the median of seven published spectra, which span 1.1 eV. Lines are Gaussians, 1 eV wide at half height, and there are no vibrations or excitations of a second electron. Everything is for 528 to 548 eV. The edge is where the cross-section first reaches 0.25 Mb, the mean energy is weighted by it, and a peak is a maximum that stands out by 3% of the highest. An initial-state shift is the depth of r²SCAN's 1s level with no hole, less the mean in the perfect cell. For that, the levels of the half of the atoms that lie furthest from the defect are aligned with the perfect cell's. The O is the hydroxyl's, or at a vacancy the one within 4 Å whose level the vacancy changes most, up or down. It's compared with the O at the same site of the perfect film. A film's spectrum would be the mean over all its O. In, Ga and Zn count as bonded to O within 2.65, 2.35 and 2.5 Å, and to H within 2.45, 2.2 and 2.25, and H to O within 1.3.", "film's_making": "The film is modelled by 8 cubic, periodic and stoichiometric cells of 168 atoms, with no surface and no hydrogen of their own. A learned potential cooled each from a melt, at 10 K/ps from 1,900 to 700 K, in a swollen box that it then released, which left it less dense, with wider voids. r²SCAN relaxed the cells to zero pressure, though a cube keeps a shear stress of about 1 GPa, and aged them: it put a vacancy (neutral, and +2) or a proton at each O, or a hydride beside each metal atom, relaxed, undid that and relaxed again, and kept any form that was over 0.04 eV lower with no O–O or metal–metal bond. A wider search can still find lower ones. A sputtered or ALD film isn't made so, and its structure may differ.", "known_errors": "At three sites in r²SCAN with a whole hole, a 3×3×3 mesh in place of the four k-points changed the cross-section by 1% on average, and moved the edge and peaks by at most 0.1 eV, though a faint peak can come or go. No larger cell was tried, and no second code has repeated a spectrum.", "lab_check": "Six measured peaks of crystalline β-Ga₂O₃, In₂O₃ and Mg(OH)₂ were compared with our nearest ones. On the scale that we had fixed beforehand, from the highest peaks of ZnO and MgO, r²SCAN's with a whole hole were 1.0 eV off on average, or 30% of the peaks' spacing, which misses our bar of 15%. That matched different peaks of MgO, so after seeing the spectra we set the scale here on ZnO alone. On it the miss is 0.5 eV (15%) with a whole hole in either functional, which is no fresh test. Half a hole does as well on the oxides, but gives no separate first peak in the hydroxide. The heights weren't checked, and we found no measured spectrum of a film like these or of a defect.", "series": "O K edges: oxygen vacancies in amorphous InGaZnO₄ of low density (5.53 g/cm³)", "cell": {"name": "cell 8, site 142", "atoms_with_no_defect": "In24 Ga24 Zn24 O96", "side_Å": 13.19, "film's_density_g/cm³": 5.53}, "charge": "0", "metals_about_the_vacant_site_in_the_perfect_film": "Ga2Zn2", "atoms_within_4_Å_of_the_defect_or_described_below,_by_their_numbers_in_this_cell,_xyz_in_Å": "the vacant site: 0.00 0.00 0.00; Ga 34: -0.58 0.32 1.03; Zn 51: 1.65 0.51 -0.57; Zn 60: 0.63 -1.81 0.02; O 101: -2.32 -0.52 0.64; O 124: -1.22 2.14 0.66; Ga 29: -2.10 -0.90 -1.18; O 112: -1.68 0.72 -1.93; O 143: -0.78 -2.17 -1.32; O 134: -0.09 -0.47 2.75; Ga 46: -1.18 2.35 -1.21; O 100: 2.76 -0.47 0.76; O 74: 2.20 -0.13 -2.33; O 97: 2.53 2.11 0.00; O 96: 0.40 -3.13 1.54; O 102: 2.26 -2.81 -0.56; O 165: 0.19 2.89 -2.29; Ga 25: 0.00 -2.30 3.13", "O": "atom 143", "is": "the most changed O within 4 Å", "neighbours_(and_how_many_O_each_metal_has)": "Ga at 1.82 Å (4 O), Ga at 1.84 Å (4 O), Zn at 1.97 Å (3 O)", "from_the_defect_Å": 2.66, "in_the_perfect_film": "Ga at 1.79 Å (4 O), Ga at 1.85 Å (5 O), Zn at 1.98 Å (4 O)", "moved_from_there_Å": 0.1, "initial-state_shift_in_r²SCAN_eV": 0.62, "of_which_the_change_from_the_perfect_film_eV": 0.41, "absorption_in_the_perfect_film": {"cross-section_in_Mb_at_every_0.5_eV_from_528_eV": {"r²SCAN, whole hole": "0.00 0.00 0.00 0.00 0.00 0.00 0.01 0.04 0.10 0.19 0.32 0.53 0.81 1.01 0.99 0.97 1.03 1.05 1.03 0.99 0.79 0.64 0.59 0.57 0.55 0.56 0.55 0.53 0.49 0.43 0.38 0.40 0.44 0.43 0.38 0.34 0.32 0.31 0.31 0.31 0.34", "r²SCAN, half a hole": "0.00 0.00 0.00 0.00 0.00 0.01 0.02 0.06 0.11 0.18 0.28 0.42 0.60 0.79 0.83 0.85 0.98 1.14 1.31 1.23 0.99 0.85 0.81 0.77 0.74 0.73 0.71 0.71 0.64 0.53 0.51 0.54 0.57 0.53 0.46 0.41 0.38 0.36 0.34 0.36 0.40", "LAK, whole hole": "0.00 0.00 0.00 0.00 0.00 0.00 0.01 0.05 0.12 0.21 0.35 0.59 0.87 1.00 0.97 0.97 1.00 0.96 0.97 0.96 0.76 0.60 0.55 0.53 0.51 0.51 0.51 0.50 0.46 0.40 0.37 0.40 0.43 0.42 0.37 0.33 0.32 0.31 0.31 0.31 0.34"}, "peaks_in_eV_(and_Mb)": {"r²SCAN, whole hole": "534.7 (1.02), 536.3 (1.05), 544.2 (0.44)", "r²SCAN, half a hole": "537.1 (1.32), 544.0 (0.57)", "LAK, whole hole": "534.6 (1.01), 535.9 (1.00), 537.2 (0.99), 544.1 (0.44)"}, "edge_eV": {"r²SCAN, whole hole": 532.74, "r²SCAN, half a hole": 532.88, "LAK, whole hole": 532.67}, "mean_energy_eV": {"r²SCAN, whole hole": 538.85, "r²SCAN, half a hole": 539.32, "LAK, whole hole": 538.78}}, "absorption_with_the_defect": {"cross-section_in_Mb_at_every_0.5_eV_from_528_eV": {"r²SCAN, whole hole": "0.00 0.00 0.00 0.00 0.00 0.00 0.00 0.04 0.10 0.18 0.34 0.65 0.87 0.91 0.85 0.75 0.82 1.01 1.22 1.32 1.05 0.73 0.65 0.66 0.64 0.58 0.50 0.45 0.44 0.41 0.37 0.36 0.36 0.37 0.37 0.35 0.33 0.29 0.26 0.24 0.25", "r²SCAN, half a hole": "0.00 0.00 0.00 0.00 0.00 0.00 0.02 0.06 0.11 0.19 0.36 0.56 0.67 0.74 0.69 0.66 0.75 0.96 1.27 1.52 1.31 1.01 0.94 0.96 0.91 0.79 0.70 0.65 0.61 0.54 0.50 0.48 0.46 0.46 0.46 0.42 0.37 0.33 0.29 0.29 0.31", "LAK, whole hole": "0.00 0.00 0.00 0.00 0.00 0.00 0.01 0.05 0.12 0.19 0.37 0.70 0.88 0.90 0.81 0.74 0.85 1.00 1.15 1.23 0.98 0.72 0.63 0.62 0.60 0.52 0.45 0.43 0.43 0.40 0.37 0.36 0.36 0.36 0.36 0.35 0.32 0.28 0.25 0.24 0.25"}, "peaks_in_eV_(and_Mb)": {"r²SCAN, whole hole": "534.5 (0.91), 537.4 (1.32)", "r²SCAN, half a hole": "534.5 (0.74), 537.5 (1.52)", "LAK, whole hole": "534.4 (0.90), 537.4 (1.24)"}, "edge_eV": {"r²SCAN, whole hole": 532.77, "r²SCAN, half a hole": 532.71, "LAK, whole hole": 532.72}, "mean_energy_eV": {"r²SCAN, whole hole": 538.73, "r²SCAN, half a hole": 539.2, "LAK, whole hole": 538.66}}, "change_from_the_perfect_film_eV": {"edge": {"r²SCAN, whole hole": 0.03, "r²SCAN, half a hole": -0.17, "LAK, whole hole": 0.05}, "mean energy": {"r²SCAN, whole hole": -0.12, "r²SCAN, half a hole": -0.12, "LAK, whole hole": -0.13}}, "run_times": ["r²SCAN ground state, with core levels and field gradients, in VASP, 2 runs (167 to 168 atoms): 871 to 925 s each on 16 vCPUs (AMD EPYC).", "r²SCAN single point with a core hole, and its absorption at that density, in VASP, 2 runs (167 to 168 atoms): 2,247 to 2,738 s each on 16 vCPUs (AMD EPYC, Intel Xeon).", "r²SCAN single point with half a core hole, and its absorption at that density, in VASP, 2 runs (167 to 168 atoms): 1,661 to 3,887 s each on 16 vCPUs (AMD EPYC).", "LAK single point with a core hole, and its absorption at that density, in VASP, 2 runs (167 to 168 atoms): 2,462 to 2,932 s each on 16 vCPUs (AMD EPYC, Intel Xeon).", "LAK ground state, with core levels and field gradients, in VASP, 2 runs (167 to 168 atoms): 1,036 to 1,311 s each on 16 vCPUs (Intel Xeon)."]}